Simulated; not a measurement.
{"formula": "ZnInPS", "space_group": "R3m", "property": "electric field gradients and quadrupole couplings", "method": {"name": "r²SCAN", "program": "dft", "known_error": "In our tests on 74 crystals, 83 quadrupole couplings of various elements lay typically 10% from the measured ones, and within 25% four times in five, though small ones can be far off."}, "notes": ["The gradients are for atoms at rest. Vzz is the tensor's principal value of largest size. A coupling is the size of eQVzz/h, for the isotope's tabulated quadrupole moment Q (Stone, IAEA, INDC(NDS)-0833, 2021).", "Spin–orbit coupling is left out, which can move the gradients at and beside In. In our tests it moved some heavy elements' by next to nothing, and Bi's in Bi₂Se₃ by over half.", "The remaining notes are on the crystal's structure and ground state.", "The gap in r²SCAN is typically 20 to 30% too narrow, by our tests."], "structure": {"cell": {"a": 4.033, "c": 19.538}, "sites": [["Zn", "3a", 0, 0, 0], ["In", "3a", 0, 0, 0.4977], ["P", "3a", 0, 0, 0.1196], ["S", "3a", 0, 0, 0.6279]], "relaxed_in": "r²SCAN", "starting_structure": "a calculated one from the Alexandria database"}, "values": {"sites": {"Zn": {"Vzz_1e21_V_per_m2": -3.75, "asymmetry": 0.0, "isotope": "67Zn", "quadrupole_coupling_size_MHz": 11.1, "highest_NQR_line_MHz": 3.32}, "In": {"Vzz_1e21_V_per_m2": 11.7, "asymmetry": 0.0, "Vzz_axis": "along c (towards a neighbouring S)", "isotope": "115In", "quadrupole_coupling_size_MHz": 217, "highest_NQR_line_MHz": 36.2}, "P": {"Vzz_1e21_V_per_m2": -0.8, "asymmetry": 0.0}, "S": {"Vzz_1e21_V_per_m2": 0.65, "asymmetry": 0.0, "isotope": "33S", "quadrupole_coupling_size_MHz": 1.09, "highest_NQR_line_MHz": 0.546}}}, "ground_state": {"method": "r²SCAN", "program": "dft", "energy_above_hull_meV_per_atom": 67, "magnetic_order": "none"}, "notes_on_the_results": {"notes": ["By Löwdin's projections, In's p orbital along the axis of Vzz holds 0.51 electrons, and the two across it 0.59 each on average. These counts move charge from anions to cations, so they compare only between sites with like neighbours, and to about 0.03 electron. In our tests an imbalance of under 0.2 electron followed the gradient poorly."]}, "run_times": {"this_property": ["r²SCAN single point with electric field gradients (4 atoms, 500 k-points): 7 s on 4 vCPUs (AMD EPYC).", "r²SCAN single point (4 atoms, 500 k-points): 9 s on 4 vCPUs (AMD EPYC).", "Together these used 64 vCPU-seconds."]}}